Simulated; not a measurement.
{"formula": "Eu3BeO5", "space_group": "Pnma", "property": "magnetic ground state among collinear orders", "method": {"name": "r²SCAN", "program": "dft", "known_error": "On compounds whose moments are Eu's in our tests, it told rightly whether a magnet has a net moment or is an antiferromagnet in 40 of 65, gave a net moment to 25 of the 51 antiferromagnets, and gave moments to all 6 that have no magnetic order. Its competing phases and elements may have used any of our builds. Put on one zero, their energies agreed within 0.13 meV per atom in nine of ten, but about one magnetic run in fifty ended in another state."}, "notes": ["The moments are spins alone, and a site's is that within a sphere whose radius is about 0.4 of its atom's shortest bond.", "A label such as Eu2 counts that element's sites, in the structure's order.", "The polarisation is averaged over about 0.1 eV.", "A measured crystal that otherwise matches it is reported with a distortion to a lower symmetry, which the calculated one lacks.", "r²SCAN can make the volume of a compound of divalent Eu 5% too small. It also binds trivalent Eu too weakly, by about 0.6 eV for each Eu atom beyond its usual error, in our test against measurement.", "r²SCAN can choose the wrong magnetic order in a metal."], "caution": "Some of these results are doubtful; see the notes after them.", "values": {"magnetic_order": "ferromagnetic", "kind_of_order_is_decided_in_this_method": true, "net_moment_μB_per_formula_unit": 19.0, "magnetisation_T": 2.02, "site_moments_μB": {"Eu2": 6.3, "Eu1": 6.09, "O4": -0.04, "O3": -0.06, "O1": -0.05, "O2": -0.08}, "spin_polarisation_at_fermi_level_percent": 100, "whole_band_gap_of_the_insulating_spin_eV": 4.87, "list_of_orders": [{"order": "parallel spins", "energy_meV_per_magnetic_atom": 0}, {"order": "spins opposed in none of the Eu2–Eu2 pairs at 3.28 Å, none of the Eu1–Eu2 pairs at 3.41 Å, all at 3.48 Å, none of the Eu2–Eu2 pairs at 4.95 Å, all at 5.06 Å and none of the Eu1–Eu2 pairs at 5.12 Å", "energy_meV_per_magnetic_atom": 9.1}, {"order": "spins opposed in none of the Eu2–Eu2 pairs at 3.28 Å, all of the Eu1–Eu2 pairs at 3.41 Å, all at 3.48 Å, all of the Eu2–Eu2 pairs at 4.95 Å, all at 5.06 Å and all of the Eu1–Eu2 pairs at 5.12 Å", "energy_meV_per_magnetic_atom": 10.3}]}, "structure": {"cell": {"a": 9.437, "b": 7.171, "c": 6.49}, "sites": [["Eu", "4c", 0.0221, 0.25, 0.0921], ["Eu", "8d", 0.1718, 0.0212, 0.5813], ["Be", "4c", 0.3981, 0.25, 0.8072], ["O", "4c", 0.2248, 0.25, 0.8636], ["O", "4c", 0.2778, 0.25, 0.3379], ["O", "4c", 0.4892, 0.25, 0.0216], ["O", "8d", 0.0689, 0.5564, 0.1948]], "relaxed_in": "r²SCAN", "starting_structure": "a measured one from the Crystallography Open Database"}, "ground_state": {"method": "r²SCAN", "program": "dft", "energy_above_hull_meV_per_atom": 0}, "notes_on_the_results": {"notes": ["By their coarse meshes of k-points, the list's energies can be several meV off.", "The crystal's relaxation began in space group P2_1/c with 36 atoms in the primitive cell, and ended within 0.03 Å of the higher symmetry of space group Pnma.", "Its Eu has a moment of about 6 μB, which marks it as trivalent, or nearly so. The real trivalent ion has no moment in its ground state, since its orbital moment, which is left out here, cancels its spin. r²SCAN also puts its one empty majority-spin 4f level at or just above the Fermi level, which closes any real gap or makes it far too narrow.", "The pairs that O bridges at over 140° are Eu–O–Eu at 4.95 to 5.20 Å (157 to 169°).", "This is the lowest state found from 11 collinear starts. The list's distances and energies, per Eu, are from rougher runs with fewer k-points, on the structure relaxed from parallel spins. With the two compared states relaxed and with the full k-points, the best other state lies 6.9 meV per Eu higher. The list leaves out further states, from +10.8 up.", "It is a half-metal, with its gap in the minority spin. r²SCAN puts europium's filled 4f states too high, which often closes a gap, and then makes its magnetic order and spin polarisation unreliable. In that functional the crystal's electrons nearly fill whole bands, so the real one may well be a semiconductor."]}}